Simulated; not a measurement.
{"formula": "C18H24CuN6O6", "space_group": "P-1", "property": "Bader charges", "method": {"name": "r²SCAN+rVV10, with Bader's analysis of the density", "program": "our DFT code", "known_error": "In our tests on over 100 crystals, our DFT code's and VASP's mean charges of an element differed by 0.01 e in the median, and by about 0.3 e at most, in perchlorates, where our DFT code's match a calculation with all the electrons."}, "notes": ["Sites are numbered by element in the order of the structure's list, and are given only where an element's atoms differ by 0.05 e or more.", "A Bader charge is not an oxidation state: in a salt it's usually smaller, and in an alloy it also counts how the atoms share the space.", "Our own script averages the atoms' charges, and gives any maximum of the density on a bond between two like atoms of a non-metal or metalloid to those atoms.", "The remaining notes are on the crystal's structure and ground state.", "Without a U, the gap in r²SCAN+rVV10 of a compound with moments on an open d shell can be several times too narrow.", "r²SCAN+rVV10 can choose the wrong magnetic order, or give one to a crystal that really has none."], "caution": "The crystal's structure or ground state is in some doubt; see the notes after the results.", "values": {"mean_charges_e": {"N": -1.33, "H": 0.23, "Cu": 1.08, "C": 0.49, "O": -1.27}, "charges_of_unlike_sites_e": {"H1": 0.07, "H2": 0.07, "H3": 0.07, "H4": 0.05, "H5": 0.07, "H6": 0.09, "H7": 0.63, "H8": 0.62, "H9": 0.47, "H10": 0.11, "H11": 0.07, "H12": 0.5, "C1": 1.47, "C2": -0.03, "C3": 0.51, "C4": 1.47, "C5": -0.03, "C6": -0.01, "C7": 0.49, "C8": 0.56, "C9": -0.01}, "mean_basin_volumes_Å3": {"N": 14.4, "H": 4.8, "Cu": 12.2, "C": 8.8, "O": 17.8}}, "structure": {"cell": {"a": 7.637, "b": 8.604, "c": 8.83, "alpha": 65.05, "beta": 87.06, "gamma": 67.25}, "sites": [["N", "2i", 0.0576, 0.1393, 0.1049], ["N", "2i", 0.1872, 0.7584, 0.1772], ["N", "2i", 0.439, 0.7805, 0.4979], ["H", "2i", -0.0031, 0.7291, 0.3511], ["H", "2i", 0.0538, 0.6127, 0.7058], ["H", "2i", 0.1409, 0.1811, 0.4243], ["H", "2i", 0.1604, 0.4662, 0.0946], ["H", "2i", 0.2134, 0.4115, 0.5558], ["H", "2i", 0.3468, 0.2467, 0.2117], ["H", "2i", 0.3206, 0.1075, 0.8221], ["H", "2i", 0.2796, 0.9931, 0.7395], ["H", "2i", 0.3124, 0.8395, 0.5349], ["H", "2i", 0.405, 0.7643, 0.0271], ["H", "2i", 0.3644, 0.5505, 0.7859], ["H", "2i", 0.4882, 0.8598, 0.3982], ["Cu", "1a", 0, 0, 0], ["C", "2i", 0.0089, 0.8487, 0.7531], ["C", "2i", 0.0667, 0.265, 0.2955], ["C", "2i", 0.1388, 0.6602, 0.3247], ["C", "2i", 0.1675, 0.2401, 0.0434], ["C", "2i", 0.1947, 0.3164, 0.1621], ["C", "2i", 0.2589, 0.4834, 0.4379], ["C", "2i", 0.3657, 0.6803, 0.1436], ["C", "2i", 0.4425, 0.3958, 0.3999], ["C", "2i", 0.4947, 0.5041, 0.2489], ["O", "2i", 0.1202, 0.9182, 0.677], ["O", "2i", 0.2345, 0.2647, 0.9097], ["O", "2i", 0.379, 0.026, 0.7663]], "relaxed_in": "r²SCAN+rVV10", "starting_structure": "a measured one from the Crystallography Open Database"}, "ground_state": {"method": "r²SCAN+rVV10", "program": "our DFT code", "energy_above_hull_meV_per_atom": 147, "magnetic_order": "ferromagnetic", "kind_of_order_is_decided_in_this_method": false}, "notes_on_the_results": {"notes": ["The remaining notes are on the crystal's structure and ground state.", "Its volume ends 9% smaller than in the measured structure from which it began. The calculation leaves out thermal and zero-point expansion.", "The magnetic order is undecided, since the lowest states are too close to rank with confidence. The spins lie 7.6 Å or more apart and hardly couple, so they would be paramagnetic at all but the lowest temperatures."]}, "run_times": {"this_property": ["Our DFT code, r²SCAN+rVV10 single point with Bader charges (55 atoms, 80 k-points, spin-polarised): 92 s on 16 vCPUs (AMD EPYC)."]}}